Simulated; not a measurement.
{"formula": "Na2CoGaO4", "space_group": "R-3m", "property": "orbital make-up of the electronic states", "method": {"name": "r²SCAN+U (U = 2.3 eV on Co), with Löwdin's projections of the states", "program": "our DFT code", "known_error": "In our tests on eleven compounds of Cr to Ni, VASP's U, which acts on other orbitals than our DFT code's, gave the d states 1 to 9 points more of the valence edge, in one made the lowest empty state another band's, and moved the d states' centre up by up to 0.4 eV and the anion's p down by up to 0.6 in the five where those were compared, while another choice of orbitals often changes a share by 10 to 60% of itself."}, "notes": ["Our DFT code projects the states on free atoms' orbitals, made orthogonal by Löwdin's method, and our own script averages over energy, so counts and shares are approximate.", "A shell's centre is the mean energy of the middle 80% of its filled states, over all its element's atoms, and its marks are the means around their 10% and 90% points. Its count includes its share of the bonds, so a formally empty shell has one too.", "What a shell has below the lowest energy that is counted, as in the 2s bands of N, O and F, is left out, so its count can be short.", "Energies are from the valence-band top, and states are counted down to −12 eV, or −17 for Ga 4s. A shell may have gaps between its marks, so its centre is a mean and needn't be a level. Weight in a distant band can pull a mark far out, and the centre too.", "The U lowers the filled states of the shell that it acts on and raises the empty ones, so these figures depend on its size.", "The shares of the highest filled and the lowest empty state are means over any states that are degenerate with them. Those within 0.3 eV can differ, since a flatter band nearby can outweigh that state.", "The rest of the states lies in shells that aren't named, such as most elements' outer s, or in no orbital, as between the atoms. Most metals' empty p shells aren't projected on, so their neighbours' counts and shares take in part of that weight.", "The remaining notes are on the crystal's structure and ground state.", "In a compound of low-spin Fe, Co or Ni without moments, the gap in r²SCAN+U can be too wide as well as too narrow."], "values": {"filled_shells": {"Co 3d": {"electrons_per_atom": 7.2, "centre_eV": -1.8, "lower_mark_eV": -4.5, "upper_mark_eV": -0.3}, "Ga 4s": {"electrons_per_atom": 0.5, "centre_eV": -5.7, "lower_mark_eV": -6.2, "upper_mark_eV": -4.4}, "Ga 4p": {"electrons_per_atom": 0.7, "centre_eV": -3.68, "lower_mark_eV": -5.0, "upper_mark_eV": -2.0}, "O 2p": {"electrons_per_atom": 5.1, "centre_eV": -2.68, "lower_mark_eV": -5.2, "upper_mark_eV": -0.8}}, "shares_within_0.3_eV_of_the_valence_band_top_percent": {"Co 3d": 57, "O 2p": 41, "the rest": 2}, "shares_within_0.3_eV_of_the_conduction_band_bottom_percent": {"Co 3d": 70, "O 2p": 22, "the rest": 8}, "shares_of_the_highest_filled_state_percent": {"Co 3d": 55, "O 2p": 42, "the rest": 3}, "shares_of_the_lowest_empty_state_percent": {"Co 3d": 71, "O 2p": 18, "the rest": 10}}, "structure": {"cell": {"a": 2.93, "c": 31.448}, "sites": [["Na", "6c", 0, 0, 0.2518], ["Co", "3a", 0, 0, 0], ["Ga", "3b", 0, 0, 0.5], ["O", "6c", 0, 0, 0.1327], ["O", "6c", 0, 0, 0.3643]], "relaxed_in": "r²SCAN+U (U = 2.3 eV on Co)", "starting_structure": "a calculated one, made by putting other elements into a structure from the Materials Project or the Crystallography Open Database and relaxing it with the learned potential PET-OMat"}, "ground_state": {"method": "r²SCAN+U", "program": "our DFT code", "energy_above_hull_meV_per_atom": 14, "magnetic_order": "none"}, "run_times": {"this_property": ["Our DFT code, r²SCAN+U single point with density of states (8 atoms, 10×10×10 k-mesh, 22×22×22 k-mesh for the density of states): 41 s on 16 vCPUs (Intel Xeon)."]}}